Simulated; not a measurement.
{"formula": "LiMnIn2Cl5", "space_group": "Cmc2_1", "property": "magnetic ground state among collinear orders", "method": {"name": "r²SCAN+U+rVV10 (U = 1.7 eV on Mn)", "program": "dft", "known_error": "On oxides and halides with a U in our tests, it told rightly whether a magnet has a net moment or is an antiferromagnet in 158 of 184, missed measured ordered moments by 0.3 μB on average, and gave an order to 10 of 11 that really have none. Its competing phases and elements may have used any of our builds. Put on one zero, their energies agreed within 0.13 meV per atom in nine of ten, but about one magnetic run in fifty ended in another state."}, "notes": ["The moments are spins alone, and a site's is that within a sphere whose radius is about 0.4 of its atom's shortest bond.", "A label such as Cl3 counts that element's sites, in the structure's order.", "In our tests on five chlorides and bromides, the gap in r²SCAN with a U was up to 1.5 eV too narrow."], "caution": "Some of these results are doubtful; see the notes after them.", "structure": {"cell": {"a": 3.817, "b": 17.393, "c": 13.578}, "sites": [["Li", "4a", 0, 0.0493, 0], ["Mn", "4a", 0, 0.2958, 0.4235], ["In", "4a", 0, 0.3632, 0.13], ["In", "4a", 0, 0.3986, 0.7713], ["Cl", "4a", 0, 0.0068, 0.6539], ["Cl", "4a", 0, 0.1517, 0.4439], ["Cl", "4a", 0, 0.1837, 0.0492], ["Cl", "4a", 0, 0.2141, 0.8007], ["Cl", "4a", 0, 0.4462, 0.401]], "relaxed_in": "r²SCAN+U+rVV10 (U = 1.7 eV on Mn)", "starting_structure": "a calculated one from the Alexandria database"}, "values": {"magnetic_order": "antiferromagnetic", "kind_of_order_is_decided_in_this_method": false, "net_moment_μB_per_formula_unit": 0.0, "site_moments_μB": {"Mn": [4.49, -4.49], "Cl3": [0.04, -0.04], "Cl4": [0.05, -0.05]}, "list_of_orders": [{"order": "spins opposed in none of the Mn–Mn pairs at 3.82 Å, all at 7.23 Å and all at 8.90 Å", "energy_meV_per_magnetic_atom": -0.4}, {"order": "spins opposed in none of the Mn–Mn pairs at 3.82 Å, half at 7.23 Å and all at 8.90 Å", "energy_meV_per_magnetic_atom": -0.3}, {"order": "the ground state's order (spins opposed in none of the Mn–Mn pairs at 3.82 Å, all at 7.23 Å and none at 8.90 Å)", "energy_meV_per_magnetic_atom": -0.3}, {"order": "spins opposed in none of the Mn–Mn pairs at 3.82 Å, none at 7.23 Å and all at 8.90 Å", "energy_meV_per_magnetic_atom": -0.2}, {"order": "parallel spins", "energy_meV_per_magnetic_atom": 0}, {"order": "spins opposed in all of the Mn–Mn pairs at 3.82 Å, half at 7.23 Å and half at 8.90 Å", "energy_meV_per_magnetic_atom": 1.4}]}, "ground_state": {"method": "r²SCAN+U+rVV10", "program": "dft", "energy_above_hull_meV_per_atom": 36}, "notes_on_the_results": {"notes": ["By their coarse meshes of k-points, the list's energies can be several meV off.", "The magnetic order is undecided, since the lowest states are too close to rank with confidence. One of them has a net moment of 5.0 μB per formula unit, and the values are for another. Spins are parallel out to 3.82 Å, and opposed in all of the Mn–Mn pairs at 7.23 Å and in none at 7.63 Å. The spins form alternating (001) layers, 6.8 Å apart.", "This is the lowest state found from seven collinear starts. The list's distances and energies, per Mn, are from rougher runs with fewer k-points, on the structure relaxed from parallel spins. With the full k-points, and relaxed only where that promised a gain, this state lies 0.3 meV per Mn below parallel spins. Relaxing this order promised next to no gain, so its structure is the one to which the parallel start relaxed. The order that is lowest in the list has no final run to set against this one, so the pattern of the opposed spins is in doubt. The list leaves out further states, from −0.2 up."]}}